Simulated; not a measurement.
{"formula": "Sr2Pd4Bi3Sb", "space_group": "P-4m2", "property": "Mössbauer parameters", "of": {"nucleus": "121Sb"}, "method": {"name": "r²SCAN+rVV10", "program": "dft", "known_error": "In our tests its isomer shifts missed 16 measured ones by 0.5 mm/s on average, and its quadrupole couplings missed 83 measured ones of various elements, three of them Sb's, by 10% in the median."}, "notes": ["The parameters are for atoms at rest. Velocities are for the γ ray of 37.13 keV. The coupling is eQVzz, for the ground level's tabulated quadrupole moment Q of −543 mb (Stone, IAEA, INDC(NDS)-0833, 2021).", "The isomer shift is against InSb, from the density at the nucleus by a straight line that is fitted to the measured shifts of 16 sites. In our tests that line put InSb itself at +0.47 mm/s, and not at zero. How well it ranks similar crystals hasn't been tested.", "Spin–orbit coupling is left out, which can move the gradients at and beside Bi and Sb. In our tests it moved some heavy elements' by next to nothing, and Bi's in Bi₂Se₃ by over half."], "structure": {"cell": {"a": 4.793, "c": 10.748}, "sites": [["Sr", "2g", 0, 0.5, 0.2416], ["Pd", "1a", 0, 0, 0], ["Pd", "1b", 0.5, 0.5, 0], ["Pd", "2g", 0, 0.5, 0.6223], ["Bi", "1c", 0.5, 0.5, 0.5], ["Bi", "2g", 0, 0.5, 0.8736], ["Sb", "1d", 0, 0, 0.5]], "relaxed_in": "r²SCAN+rVV10", "starting_structure": "a calculated one from the Alexandria database"}, "values": {"sites": {"Sb": {"isomer_shift_mm_per_s": -0.25, "quadrupole_coupling_mm_per_s": 5.75, "Vzz_1e21_V_per_m2": -13.1, "asymmetry": 0, "Vzz_axis": "along c"}}}, "ground_state": {"method": "r²SCAN+rVV10", "program": "dft", "energy_above_hull_meV_per_atom": 21, "magnetic_order": "none"}, "notes_on_the_results": {"notes": ["By Löwdin's projections, Sb's valence shell holds 1.62 s and 3.46 p electrons, of which the p orbital along the axis of Vzz holds 1.28 electrons, and the two across it 1.09 each on average. These counts move charge from anions to cations, so they compare only between sites with like neighbours, and to about 0.03 electron. In our tests an imbalance of under 0.2 electron followed the gradient poorly. In a few test crystals an s electron was worth about −19 mm/s of shift, and a p electron +1."]}, "run_times": {"this_property": ["r²SCAN+rVV10 single point with electric field gradients, 2 runs (10 atoms): 21 s (768 k-points) and 29 s (1,620 k-points) on 16 vCPUs (AMD EPYC).", "r²SCAN+rVV10 single point (10 atoms, 384 k-points): 51 s on 4 vCPUs (AMD EPYC).", "Together these used 17 vCPU-minutes."]}}